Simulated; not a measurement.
{"formula": "Ta4NbC4", "space_group": "I4/m", "property": "vacancy", "of": {"defect": "Ta vacancy", "ends_as": "Nb on Ta's site, 4.5 Å from a vacancy of Nb", "charge": 0}, "method": {"name": "r²SCAN supercell, relaxed in a fixed cell", "program": "dft", "known_error": "In 25 pure metals the vacancy's energy was 0.3 eV from the measured one on average and up to 1.1 eV off; no alloy or metallic compound was checked, and of magnetic compounds only two oxides, whose O vacancies were 0.3 and 0.9 eV too high."}, "notes": ["It is in a supercell of 72 atoms that repeats every 9.9 Å.", "In the compound the chemical potential of Ta is at most its element's, and wherever it is lower, the vacancy costs less by as much.", "The values leave out spin–orbit coupling."], "caution": "Some of these results are doubtful; see the notes after them.", "values": {"formation_energy_with_its_atom_put_in_its_element_eV": 3.01, "the_same_with_no_atom_moved_eV": 5.04, "element_as": "bcc Ta (space group Im-3m)", "change_of_net_moment_muB": 0.0}, "structure": {"cell": {"a": 6.993, "c": 4.475}, "sites": [["Ta", "8h", 0.1924, 0.3918, 0], ["Nb", "2a", 0, 0, 0], ["C", "8h", 0.0987, 0.6979, 0]], "relaxed_in": "r²SCAN", "starting_structure": "a calculated one from the Alexandria database"}, "ground_state": {"method": "r²SCAN", "program": "dft", "energy_above_hull_meV_per_atom": 11, "magnetic_order": "none"}, "notes_on_the_results": {"notes": ["The energy with no atom moved is rough, since it adds the gain by relaxing as found on the relaxation's coarser k-points.", "Relaxing moves the nearest atoms: 5 C by 0.02 Å outwards on average. One Nb atom moves into the empty site and leaves its own, so the defect is an antisite, 4.5 Å from a vacancy of Nb. The distances that shorten by 0.4 Å or more, to under 3.6 Å, are 1 C–Nb from 4.93 to 2.11 Å, 1 C–Nb from 6.65 to 2.16 Å, 1 Nb–Nb from 6.99 to 3.00 Å, 2 Nb–Ta from 6.97 to 3.07 Å, 2 Nb–Ta from 5.39 to 3.12 Å, 2 C–Nb from 4.94 to 2.26 Å and 3 more, which may include new bonds.", "The final run's finer k-points raised the vacancy's energy by 0.10 eV, which is included. A learned potential (PET-OMat) gave DFT its first guess, and found no other low minimum by pushing the atoms around this vacancy. The potential also relaxed nearby atoms of other elements into the empty site. Only its lowest result was a further starting structure for DFT, with one Nb moved in from 4.5 Å away, though the nearest Nb lies at 3.1 Å. That led to the lowest form. No run began with a new bond between the anions around the site that the Nb left, which might lower the form with the moved Nb. A form with the site still empty could persist behind a barrier, which wasn't calculated. Such a search can miss a still lower form. Also relaxed: the same site from its first guess, 1.52 eV higher (its largest move is Ta's 0.09 Å)."]}, "run_times": {"this_property": ["The learned potential PET-OMat, relaxations of a supercell with a vacancy (71 atoms, 1 defect position): 27 s on 16 vCPUs (AMD EPYC).", "r²SCAN relaxation in a fixed cell (71 atoms, 16 k-points, 6 steps): 49 s on 16 vCPUs (AMD EPYC).", "r²SCAN single point, 5 runs: from 24 s (71 atoms, 16 k-points) to 3.5 min (71 atoms, 200 k-points) on 16 vCPUs (AMD EPYC), summing to 6.0 min.", "r²SCAN single point (9 atoms, 128 k-points): 13 s on 4 vCPUs (AMD EPYC).", "r²SCAN relaxation in a fixed cell, 2 runs (16 k-points, 5 steps): 2.2 min (72 atoms) and 3.2 min (71 atoms) on 4 vCPUs (Intel Xeon).", "r²SCAN single point, 2 runs (71 atoms, 16 k-points, spin-polarised): 2.4 to 4.2 min each on 4 vCPUs (Intel Xeon).", "r²SCAN single point (71 atoms, 200 k-points): 8.7 min on 16 vCPUs (Intel Xeon).", "Together these used 5.1 vCPU-hours.", "Its runs, timed or not, include those on the perfect crystal, but not any shared ones behind its element's energy.", "Besides those, the learned potential PET-OMat, relaxations with an atom of another element moved into the empty site: 12 min on 16 vCPUs (AMD EPYC), for 64 vacancies at once."]}}